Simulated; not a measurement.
{"formula": "Cs2HfW3O12", "space_group": "C2", "property": "Bader charges", "method": {"name": "r²SCAN, with Bader's analysis of the density", "program": "our DFT code", "known_error": "In our tests on over 100 crystals, our DFT code's and VASP's mean charges of an element differed by 0.01 e in the median, and by about 0.3 e at most, in perchlorates, where our DFT code's match a calculation with all the electrons."}, "notes": ["Sites are numbered by element in the order of the structure's list, and are given only where an element's atoms differ by 0.05 e or more.", "A Bader charge is not an oxidation state: in a salt it's usually smaller, and in an alloy it also counts how the atoms share the space.", "Our own script averages the atoms' charges, and gives any maximum of the density on a bond between two like atoms of a non-metal or metalloid to those atoms.", "The values leave out spin–orbit coupling.", "The remaining notes are on the crystal's structure and ground state.", "In a wide-gap oxide of Ti, V, Nb, Ta, Mo or W, the gap in r²SCAN is typically 0 to 15% below the measured edge of absorption, by our tests."], "caution": "The crystal's structure or ground state is in some doubt; see the notes after the results.", "structure": {"cell": {"a": 12.866, "b": 7.459, "c": 7.364, "beta": 125.65}, "sites": [["Cs", "4c", 0.1289, 0, 0.8803], ["Hf", "2a", 0, 0.4689, 0], ["W", "2b", 0, 0.5156, 0.5], ["W", "4c", 0.2471, 0.2598, 0.5148], ["O", "4c", 0.0623, 0.4699, 0.7969], ["O", "4c", 0.1277, 0.3028, 0.5644], ["O", "4c", 0.122, 0.6722, 0.5553], ["O", "4c", 0.1344, 0.277, 0.2031], ["O", "4c", 0.1311, 0.6656, 0.203], ["O", "4c", 0.1893, 0.9826, 0.4387]], "relaxed_in": "r²SCAN", "starting_structure": "a calculated one from the Materials Project"}, "values": {"mean_charges_e": {"Cs": 0.92, "Hf": 2.76, "W": 3.14, "O": -1.17}, "charges_of_unlike_sites_e": {"O1": -1.21, "O2": -1.13, "O3": -1.13, "O4": -1.22, "O5": -1.21, "O6": -1.12}, "mean_basin_volumes_Å3": {"Cs": 37.1, "Hf": 9.9, "W": 8.9, "O": 14.7}}, "ground_state": {"method": "r²SCAN", "program": "our DFT code", "energy_above_hull_meV_per_atom": 0, "magnetic_order": "none"}, "notes_on_the_results": {"notes": ["The remaining notes are on the crystal's structure and ground state.", "Learned potentials relaxed some other structures of this formula and put them higher, and DFT didn't calculate them, so one may still be lower."]}, "run_times": {"this_property": ["Our DFT code, r²SCAN single point with Bader charges (18 atoms, 5×5×5 k-mesh): 29 s on 16 vCPUs (Intel Xeon)."]}}